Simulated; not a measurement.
{"formula": "Ba2PaN3", "space_group": "C2/m", "property": "relaxed structure and formation energy", "method": {"name": "r²SCAN", "program": "dft", "known_error": "On compounds of Pa to Cm in our tests, with or without rVV10, it missed over 50 measured formation enthalpies by 0.07 to 0.08 eV per atom and 147 volumes by 2.2% on average. Its competing phases and elements may have used any of our builds. Put on one zero, their energies agreed within 0.13 meV per atom in nine of ten, but about one magnetic run in fifty ended in another state."}, "notes": ["A learned potential took the relaxation's first steps, and DFT finished it. No distortion of lower symmetry was looked for, except any that an order of spins or orbitals brings, so the crystal may be unstable against one.", "The values with spin–orbit coupling rest on a further run, with no atom moved. All the others leave it out. With Pa to Cm we haven't tested the coupling's effect on the formation energy against measurement, and it can differ much between functionals and between programs.", "The hull is built from a list of measured and predicted phases of these elements, in the same method. Most of those were relaxed by a learned potential and then loosely by DFT, which in a few left the potential's cell as it was.", "In our tests the cohesive energies of Th to Cm missed by up to 1 eV per atom.", "A label such as Ba1 counts that element's sites, in the structure's order.", "The formation energy is relative to bcc Ba, tetragonal Pa and N₂ molecules.", "Few compounds of Pa have been made, so a missing competing phase is likelier than usual.", "Protactinium has no stable isotope, so this crystal is radioactive.", "With spin–orbit coupling a gap in r²SCAN is usually too narrow, so it needn't be nearer the real one than the gap without."], "structure": {"cell": {"a": 6.509, "b": 11.19, "c": 6.754, "beta": 108.32}, "sites": [["Ba", "2a", 0, 0, 0], ["Ba", "2d", 0, 0.5, 0.5], ["Ba", "4g", 0, 0.3378, 0], ["Pa", "4h", 0, 0.1659, 0.5], ["N", "4i", 0.1728, 0, 0.6891], ["N", "8j", 0.2359, 0.1949, 0.3002]], "relaxed_in": "r²SCAN", "before_relaxation": {"source": "a calculated one from the Alexandria database", "space_group": "C2/m", "cell": {"a": 6.555, "b": 11.294, "c": 6.803, "beta": 108.29}, "sites": [["Ba", "2a", 0, 0, 0], ["Ba", "2d", 0, 0.5, 0.5], ["Ba", "4g", 0, 0.3365, 0], ["Pa", "4h", 0, 0.1655, 0.5], ["N", "4i", 0.172, 0, 0.6875], ["N", "8j", 0.2358, 0.1946, 0.3025]]}}, "values": {"formation_energy_eV_per_atom": -1.298, "energy_above_hull_meV_per_atom": 0, "cohesive_energy_eV_per_atom": 5.43, "band_gap_eV": 0.7, "gap_is_direct": false, "least_direct_gap_eV": 0.71, "density_g_per_cm3": 7.79, "volume_Å3_per_atom": 19.46, "magnetic_order": "none", "formation_energy_with_spin_orbit_eV_per_atom": -1.313, "band_gap_with_spin_orbit_eV": 0.58, "least_direct_gap_with_spin_orbit_eV": 0.6, "dimensions_of_bonding": 3, "is_polar": false, "nearest_neighbours_Å": {"Pa–N": 2.33, "Ba–N": 2.66}, "neighbours": {"Ba1": "6 N (2 at 2.68 and 4 at 3.04 Å, the nearest two 180° apart) [BaN₆ octahedron, uneven bonds, angles 74 to 106°]", "Ba2": "6 N (2 at 2.81 and 4 at 2.84 Å) [BaN₆ octahedron, angles 78 to 102°]", "Ba3": "6 N (2 at 2.66, 2 at 3.06 and 2 at 3.07 Å, the nearest two 106° apart)", "Pa": "6 N (2 at 2.33, 2 at 2.36 and 2 at 2.40 Å), 3 Pa (1 at 3.71 and 2 at 3.76 Å) and 9 Ba at 3.74 to 3.89 Å [PaN₆ octahedron, angles 75 to 99°]", "N1": "2 Pa at 2.33 Å (105° apart) and 4 Ba (1 at 2.68, 1 at 2.81 and 2 at 3.07 Å)", "N2": "2 Pa at 2.36 and 2.40 Å (104° apart) and 4 Ba at 2.66 to 3.06 Å"}, "shortest_distances_of_other_pairs_Å": {"Ba–Ba": 3.63}, "lowest_mixture_of_other_formulas": [{"formula": "Ba4PaN4", "space_group": "C2/m", "share_of_atoms": 0.6, "formation_energy_eV_per_atom": -1.069, "structure_is_by_analogy": true}, {"formula": "BaPa2N4", "space_group": "Fd-3m", "share_of_atoms": 0.35, "formation_energy_eV_per_atom": -1.743, "structure_is_from": "OQMD"}, {"formula": "BaN2", "space_group": "C2/c", "share_of_atoms": 0.05, "formation_energy_eV_per_atom": -0.68, "structure_is_from": "the Materials Project"}], "energy_above_that_mixture_meV_per_atom": -12}, "notes_on_the_results": {"notes": ["Through their 6 N, Ba1 and Ba3 each share edges with 8 Ba and 4 Pa, and corners with 2 Ba (Ba–N–Ba 157 to 160°) and 4 Pa. Through its 6 N, Ba2 shares edges with 6 Ba and 6 Pa, and corners with 6 Ba (Ba–N–Ba 157 to 160°). Through its 6 N, Pa shares edges with 9 Ba and 3 Pa, and corners with 6 Ba.", "Another structure of this formula, one built by analogy with a form of Ca₂PaN₃, in space group Imm2, lies 4 meV per atom above the crystal, which counts as a tie, and its volume is about 4% larger.", "No moments survive from a start with parallel spins.", "The band gap is indirect, from the zone-boundary point k = (0, 1, 0) to the zone-boundary point k = (0.5, 0.5, −0.5). The least direct gap lies at the zone-boundary point k = (0.5, 0.5, −0.5). Here k is in the reciprocal axes of the conventional cell.", "Spin–orbit coupling changes the gap by at most a third, and on average narrows the direct gaps by under a third of the least one, so the bands are taken not to be inverted by it.", "At its size, the gap in r²SCAN is typically 20 to 40% too narrow, by our tests, and can be under half the real one."]}, "run_times": {"relaxation_and_ground_state": ["The learned potential PET-MAD, first guess at the structure, which DFT may not use (12 atoms): 12 s on 4 vCPUs (AMD EPYC).", "r²SCAN single point, 4 runs (12 atoms): from 18 s (60 k-points) to 48 s (180 k-points) on 4 vCPUs (Intel Xeon), summing to 1.9 min.", "r²SCAN relaxation (12 atoms, 84 k-points, 8 steps): 22 s on 16 vCPUs (Intel Xeon).", "r²SCAN single point with band energies (12 atoms, 96 k-points, bands at 150 k-points): 18 s on 16 vCPUs (Intel Xeon).", "r²SCAN single point with band energies, 2 runs (12 atoms, 96 k-points): 20 s (bands at 15 k-points) and 39 s (bands at 32 k-points) on 4 vCPUs (Intel Xeon).", "r²SCAN+SOC single point with band energies, 2 runs (12 atoms, 60 k-points): 24 s (bands at 9 k-points) and 33 s (with a search for the band edges over many further k-points) on 16 vCPUs.", "Together these used 38 vCPU-minutes."]}}